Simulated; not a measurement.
{"formula": "Ba2ZnP2", "space_group": "Ibam", "property": "dielectric response", "method": {"name": "r²SCAN perturbation theory for the field, and r²SCAN+rVV10 finite displacements for the vibrations, at 0 K", "program": "dft", "known_error": "In our tests against measurements, in r²SCAN, electronic permittivities of main-group and closed-shell compounds were typically 4% too high (65 crystals), and static ones from 20 to 40 were 16% off (20, mostly measured at room temperature)."}, "notes": ["In our tests on crystals that have gaps under 1.5 eV and no Pb or Bi, the electronic permittivity was up to 40% off.", "The indices and the reflectance, at normal incidence, hold well below the gap and above the vibrations, and the polarisability is by Clausius and Mossotti's relation. A single permittivity is a mean over directions, and the single index and the reflectance follow from the mean electronic permittivity. The principal indices are listed lowest first, and the birefringence is their spread.", "Tensors have x along a and y in the plane of a and b, and a Born tensor is that of the atom at its site's listed position, with a row for each direction of the field.", "The listed frequencies are harmonic, at Γ and transverse, with each degenerate set given once. Stability away from Γ wasn't calculated."], "caution": "Some of these results are doubtful; see the notes after them.", "values": {"static_permittivity": 20.2, "electronic_permittivity": 8.44, "ionic_permittivity": 11.8, "refractive_index": 2.91, "principal_refractive_indices": [2.78, 2.806, 3.119], "birefringence": 0.339, "reflectance_below_the_gap": 0.238, "electronic_polarisability_Å3_per_formula_unit": 24.0, "static_permittivity_tensor": [[19.6, 0, 0], [0, 15.7, 0], [0, 0, 25.2]], "electronic_permittivity_tensor": [[7.87, 0, 0], [0, 7.73, 0], [0, 0, 9.73]], "born_charges_e": [{"site": "Ba", "mean": 2.67, "tensor": [[2.65, 0.58, 0], [0.18, 2.55, 0], [0, 0, 2.82]]}, {"site": "Zn", "mean": 1.52, "tensor": [[1.21, 0, 0], [0, 1.03, 0], [0, 0, 2.33]]}, {"site": "P", "mean": -3.43, "tensor": [[-3.25, -0.51, 0], [-0.48, -3.07, 0], [0, 0, -3.98]]}], "infrared_active_frequencies_cm-1": [68, 77, 110, 135, 144, 172, 182, 195, 231, 232], "permittivity_that_each_adds": [0.05, 0.37, 2.09, 2.83, 0.89, 0.46, 0.55, 3.07, 0.49, 0.95], "other_optical_frequencies_cm-1": [68, 77, 80, 81, 86, 87, 106, 134, 137, 140, 166, 182, 218, 228, 246, 267, 277], "highest_polar_longitudinal_frequency_cm-1": 283}, "structure": {"cell": {"a": 6.747, "b": 13.142, "c": 6.366}, "sites": [["Ba", "8j", 0.1922, 0.36, 0], ["Zn", "4a", 0, 0, 0.25], ["P", "8j", 0.1978, 0.1052, 0]], "relaxed_in": "r²SCAN+rVV10", "starting_structure": "a calculated one, made by putting other elements into a structure from the Materials Project or the Crystallography Open Database and relaxing it with the learned potential PET-OMat"}, "ground_state": {"method": "r²SCAN+rVV10", "program": "dft", "energy_above_hull_meV_per_atom": 0, "magnetic_order": "none"}, "notes_on_the_results": {"notes": ["The least direct gap is only 1.00 eV in r²SCAN+rVV10, whose gaps are usually too narrow, so the electronic permittivity and the figures that grow with it may be too large. In our tests r²SCAN's ε∞ was 7% above measurement in GaAs, but 29% in Cu₂O, whose band edge has d states.", "Of the 11.8 that the ions add to the mean permittivity, 3.07 comes from the vibration at 195 cm⁻¹ (kinetic energy 63% P and 37% Zn), 2.83 from that at 135 cm⁻¹ (46% P, 38% Ba and 16% Zn) and 2.09 from that at 110 cm⁻¹ (47% Zn, 31% Ba and 22% P). The lowest vibration that adds 0.1 or more is at 77 cm⁻¹ (84% Ba and 14% Zn), and adds 0.37. The polar vibrations' mean frequency, weighted by what each adds and taken over inverse squares, is 143 cm⁻¹.", "The lowest optical vibration's kinetic energy is 87% Ba and 11% Zn, and the highest one's 100% P.", "The structure's symmetry forbids piezoelectricity.", "The remaining notes are on the crystal's structure and ground state.", "At its size, the gap in r²SCAN+rVV10 is typically 20 to 40% too narrow, by our tests, and can be under half the real one."]}, "run_times": {"this_property": ["r²SCAN+rVV10 finite-difference Γ-point phonons with their ground state (10 atoms, 75 k-points): 46 s on 16 vCPUs (Intel Xeon).", "r²SCAN DFPT permittivity and Born charges with their ground state (10 atoms, 75 k-points, 400-point k-mesh for the density and further k-points of its own for the field's response): 56 s on 16 vCPUs (AMD EPYC).", "Together these used 27 vCPU-minutes."]}}